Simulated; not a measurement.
{"formula": "SmB3O6", "space_group": "C2/c", "property": "lattice thermal conductivity", "of": {"temperature_K": 600}, "method": {"name": "the phonons' Boltzmann equation with three-phonon, four-phonon and isotope scattering, and wave-like tunnelling between branches, on forces from r²SCAN", "program": "Our DFT code, phono3py 4.13 and FourPhonon 1.3, with our own scripts for the force constants", "known_error": "In our test of r²SCAN near 300 K on 44 crystals that are bonded in three dimensions, it lay typically 13% above single crystals' measured values and 50% above polycrystals', and one in ten was off by a factor of 2."}, "notes": ["The conductivity is a mean over directions, for the perfect lattice as it is at 0 K, whether or not that survives to this temperature.", "The force constants were fitted to the forces in 70 randomly displaced supercells, with Born charges found by perturbation theory in our DFT code with r²SCAN.", "The strongest bonds set the cubic forces' share, which says little of a loosely held atom.", "The carriers' medians are weighted by the heat that each mode carries, and that of the free path needn't be the product of the other two. These medians follow whichever modes still carry the heat, so more scattering can raise them.", "The carriers' speed along a direction is only its part that way, and the figures that name no direction are of the mean.", "Branches are counted from the lowest at each wavevector.", "The phonons' mesh has 350 wavevectors, and a listed mode's share of the heat is that of all its equivalent wavevectors together. The modes nearest Γ also stand for the longer waves that the mesh misses, so their shares, and those of the lowest frequencies, depend on the mesh. The four-phonon rates are sampled at random, so the lifetime and share of a mode that is scattered mostly that way can be far off.", "Tunnelling between branches is in the conductivity, and is left out of the shares of the heat and of the medians.", "The 4f levels of Sm, which scatter phonons and hold heat in a real crystal, are left out.", "An element's sites are numbered in the order in which the structure lists them.", "Wavevectors q are in the reciprocal axes of the conventional cell.", "Our tests of these vibrations against measurement had no crystal with a partly filled 4f shell in the core.", "The remaining notes are on the crystal's structure and ground state.", "A real form can lie above another if it is made at high pressure or temperature. DFT can also misrank two forms, as r²SCAN puts rutile above anatase, and hcp Co above bcc.", "Sm is calculated as trivalent, with its 4f electrons held in the core, so their moment and levels are left out. Its PAW file is pslibrary's, regenerated with an added f projector that was set by agreement with VASP.", "Sm's empty 4f level may really lie below the conduction band, and narrow the gap.", "The gap in r²SCAN is usually too narrow, unless a real 4f level lies inside it."], "caution": "The crystal's structure or ground state is in some doubt; see the notes after the results.", "values": {"conductivity_W_per_m_K": 3.2, "conductivity_by_axis_W_per_m_K": {"a": 4.1, "b": 1.7, "c": 1.8}, "principal_conductivities_W_per_m_K": [1.7, 1.8, 6.1], "isotopically_pure_conductivity_W_per_m_K": 3.3, "conductivity_in_100_nm_grains_W_per_m_K": 3.0, "conductivity_by_axis_within_one_100_nm_grain_W_per_m_K": {"a": 3.9, "b": 1.6, "c": 1.6}, "frequency_below_which_heat_is_carried_in_100_nm_grains_cm-1": {"50%": 204, "90%": 856}, "percent_of_heat_by_the_lowest_three_branches_in_100_nm_grains": 41, "lattice_thermal_diffusivity_mm2_per_s": 0.94, "isochoric_heat_capacity_MJ_per_m3_K": 3.39, "heat_carriers": {"median_free_path_nm": 1.9, "median_speed_km_per_s": 3.4, "median_lifetime_ps": 0.72, "percent_of_heat_capacity_that_carries_half_the_heat": 5.1}, "heat_carriers_along_the_best_direction": {"median_speed_km_per_s": 3.1, "median_lifetime_ps": 0.52, "percent_of_heat_capacity_that_carries_half_the_heat": 5.7}, "heat_carriers_along_the_worst_direction": {"median_speed_km_per_s": 2.2, "median_lifetime_ps": 1.9, "percent_of_heat_capacity_that_carries_half_the_heat": 0.36}, "frequency_below_which_heat_is_carried_cm-1": {"50%": 152, "90%": 847}, "percent_of_heat_by_frequency_cm-1": {"0 to 100": 43, "100 to 200": 10, "200 to 300": 6, "300 to 400": 4, "400 to 500": 6, "500 to 600": 4, "600 to 700": 10, "700 to 800": 4, "800 to 900": 6, "900 to 1000": 2, "over 1000": 5}, "percent_of_heat_by_branch": {"1": 13, "2": 20, "3": 13, "4": 2, "5": 1, "6": 1, "7 to 60": 50}, "modes_that_carry_the_most_heat": [{"branch": 3, "at": "q = (0, 0, 1/7)", "equivalent_wavevectors": 2, "frequency_cm-1": 65, "speed_km_per_s": 6.8, "lifetime_ps": 5.2, "percent_of_heat": 2.2}, {"branch": 3, "at": "q = (1/5, 0, 0)", "equivalent_wavevectors": 2, "frequency_cm-1": 69, "speed_km_per_s": 7.1, "lifetime_ps": 4.7, "percent_of_heat": 2.2}, {"branch": 2, "at": "q = (0, 0, 1/7)", "equivalent_wavevectors": 2, "frequency_cm-1": 43, "speed_km_per_s": 5.1, "lifetime_ps": 8.6, "percent_of_heat": 2.0}, {"branch": 2, "at": "q = (1/5, 0, −1/7)", "equivalent_wavevectors": 2, "frequency_cm-1": 29, "speed_km_per_s": 4.1, "lifetime_ps": 14, "percent_of_heat": 2.0}, {"branch": 3, "at": "q = (1/5, 0, −1/7)", "equivalent_wavevectors": 2, "frequency_cm-1": 50, "speed_km_per_s": 5.9, "lifetime_ps": 6.2, "percent_of_heat": 1.8}, {"branch": 2, "at": "q = (1/5, 1/5, 0)", "equivalent_wavevectors": 4, "frequency_cm-1": 48, "speed_km_per_s": 3.6, "lifetime_ps": 8.3, "percent_of_heat": 1.7}, {"branch": 2, "at": "q = (1/5, 1/5, −1/7)", "equivalent_wavevectors": 4, "frequency_cm-1": 52, "speed_km_per_s": 4.7, "lifetime_ps": 3.8, "percent_of_heat": 1.3}, {"branch": 3, "at": "q = (0, 1/5, 0)", "equivalent_wavevectors": 2, "frequency_cm-1": 58, "speed_km_per_s": 6.6, "lifetime_ps": 3.1, "percent_of_heat": 1.2}], "heat_capacity_weighted_anharmonic_linewidth_percent_of_frequency": 3.9, "cubic_forces_at_classical_thermal_displacements_percent_of_harmonic": 18, "four_phonon_percent_of_heat_carrying_phonons_scattering": 19, "tunnelling_percent_of_conductivity": 24}, "structure": {"cell": {"a": 9.711, "b": 8.047, "c": 6.284, "beta": 126.3}, "sites": [["Sm", "4e", 0, 0.1995, 0.25], ["B", "4e", 0, 0.7796, 0.25], ["B", "8f", 0.2251, 0.4347, 0.0864], ["O", "8f", 0.1051, 0.1104, 0.7092], ["O", "8f", 0.1018, 0.3127, 0.9945], ["O", "8f", 0.2003, 0.4092, 0.503]], "relaxed_in": "r²SCAN", "starting_structure": "a measured one from the Crystallography Open Database"}, "ground_state": {"method": "r²SCAN", "program": "our DFT code", "energy_above_hull_meV_per_atom": 17, "magnetic_order_without_4f_moments": "none"}, "notes_on_the_results": {"notes": ["The direction of the lowest principal value lies along b.", "The conductivity would be 21% higher without four-phonon scattering, and unchanged in the relaxation-time approximation.", "Our own correction for the longest sound waves, which phono3py's mesh samples poorly, gives 8% of the conductivity.", "The grains' walls are taken to scatter every phonon. The conductivity in grains includes 0.77 W/(m K) of tunnelling, which was calculated again with the walls' scattering added to the modes' widths. The values by axis within one grain include tunnelling.", "Tunnelling isn't calculated again for the mean values without four-phonon scattering and with one isotope of each element, but is held at 0.77 W/(m K).", "By the fitted force constants, the lowest optical mode at Γ is 105 cm⁻¹, moving the atoms mostly along c, with 73% of its kinetic energy on Sm and 24% on O (15% on O1); and the lowest mode of the waves that double the cell, at the zone-boundary point q = (1, 0, 0), is 34 cm⁻¹, moving the atoms mostly along a, with 52% of its kinetic energy on O (23% on O1 and 18% on O3) and 44% on Sm. Under 40 cm⁻¹ the fit can be off by tens of cm⁻¹, and can hide a weak instability. A mode can be low because its atoms are heavy, so these shares needn't show which atom is held most loosely.", "A separate calculation of its harmonic spectrum, by frozen waves, found no imaginary mode at its own wavevectors.", "The remaining notes are on the crystal's structure and ground state.", "The crystal lies 17 meV per atom above another structure of this formula, one from the Materials Project in space group Pnma."]}, "run_times": {"this_property": ["Drawing of randomly displaced supercells: 2 s on 4 vCPUs (AMD EPYC).", "Our DFT code, r²SCAN single point, 60 runs: from 5 s (60 atoms, 2×2×2 k-mesh) to 18 s (100 atoms, 9 k-points) on 16 vCPUs, summing to 9.9 min.", "Our DFT code, r²SCAN single point, 14 runs (4 k-points): from 11 s (60 atoms) to 22 s (80 atoms) on 4 vCPUs (AMD EPYC), summing to 4.3 min.", "Our DFT code, r²SCAN DFPT permittivity and Born charges with their ground state (20 atoms, 45 k-points): 66 s on 16 vCPUs (AMD EPYC).", "phono3py and FourPhonon, phonon Boltzmann transport with three-phonon scattering and randomly sampled four-phonon processes, after a fit of force constants to given forces (20 atoms, 350 three-phonon q-points): 8.2 min on 16 vCPUs (AMD EPYC).", "Together these used 5.4 vCPU-hours."]}}